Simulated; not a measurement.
{"material": "amorphous La₀.₈Be₀.₂O₁.₄ on 4H-SiC", "family": "amorphous insulators on GaN and silicon carbide", "design": {"channel": "4H-SiC", "host": "La", "guest": "Be", "share": 0.2, "nitrogen": 0}, "what": "one periodic stack of amorphous La₀.₈Be₀.₂O₁.₄ and 4H-SiC(0001), with two interfaces", "formula": "Be8La32C120H24O68Si120", "method": "Quenched from the melt with the learned potential PET-MAD, and partly relaxed in r²SCAN with the channel's inner planes held. The barriers use this stack's line-up, HSE06 edges for the channel, and dielectric-dependent PBE0 edges for the vibrating glass. The channel is two mirrored halves, whose backs are capped with hydrogen and face each other across a gap.", "check_against_measurements": {"summary": "Barriers for holes were compared with 18 photoemission values from three groups, mostly of simple oxides on GaN. A change of insulator within one group's values was 0.63 eV off, against 1.03 eV for predicting no change, but among the metal oxides alone it was hardly better than predicting no change. Barriers for electrons failed the same check (1.6 eV off, no better than no change), and oxynitrides, the interface's own dipole and the other properties are unchecked.", "properties": {"barrier for holes": {"bar": "missed, with an error in a change of 0.63 eV, where 0.5 was allowed and predicting no change gives 1.03", "least_change_taken_as_resolved": "0.65 eV"}}, "failed": {"barrier for electrons": "an error in a change of 1.63 eV, against a bar of 0.50 and 1.60 for predicting no change"}}, "known_limit": "Against 12 measured cases on GaN and SiC, ten of this method's conduction edges were within about 0.8 eV, as often high as low. MgO's was about 3 eV too low, and that of an oxide of Al and Ti 1.5 eV too high. So a change in the barrier for electrons between insulators was no better than predicting none.", "caveats": ["By our own rule, a cell is partly crystallised if its cations' strongest Bragg peak is over half a perfect crystal's. Glassy ones have 0.15 to 0.4 of it, and some lie between.", "The hybrid's gaps of these glasses can miss those of real films by about 2 eV either way. Silica's is 9.9 eV against a measured 8.9 (Afanas'ev and Stesmans, 2000), and MgO's barriers on GaN are 2.3 eV for holes and 0.1 for electrons, against a measured 1.2 and 2.8 (Supardan and colleagues, 2019)."], "quench_ps": 14.1, "partly_crystallised": false, "strongest_bragg_peak_of_the_cations": 0.375, "barriers_ev": {"electrons": 0.188, "holes": 1.911}, "r2scan_gap_at_one_k_point_ev": 0.786, "largest_force_left_ev_angstrom": 0.064, "structure_from_learned_potential": {"lattice_angstrom": [[9.228, 5.328, 0.0], [-9.228, 5.328, 0.0], [0.0, 0.0, 46.529]], "sites_fractional": [["Si", 0.004, 0.5011, 0.5889], ["Si", 0.1634, 0.833, 0.5911], ["Si", 0.995, 0.9981, 0.5873], ["Si", 0.173, 0.3297, 0.5884], ["Si", 0.334, 0.6639, 0.5899], ["Si", 0.331, 0.1638, 0.5906], ["Si", 0.5024, 0.5023, 0.5906], ["Si", 0.6684, 0.846, 0.5883], ["Si", 0.5023, 0.0047, 0.5896], ["Si", 0.6729, 0.3354, 0.5916], ["Si", 0.831, 0.6696, 0.5892], ["Si", 0.8449, 0.1753, 0.588], ["C", 0.169, 0.6695, 0.5765], ["C", 0.3323, 0.9992, 0.5768], ["C", 0.1671, 0.1625, 0.575], ["C", 0.3368, 0.5001, 0.5758], ["C", 0.4972, 0.8351, 0.5758], ["C", 0.5022, 0.3333, 0.5778], ["C", 0.6656, 0.6719, 0.5763], ["C", 0.8344, 0.0052, 0.5739], ["C", 0.6713, 0.17, 0.5764], ["C", 0.8349, 0.502, 0.5766], ["C", 0.9994, 0.8322, 0.5756], ["C", 0.0093, 0.3388, 0.5746], ["Si", 0.1672, 0.6675, 0.5354], ["Si", 0.3327, 0.9996, 0.5355], ["Si", 0.167, 0.1659, 0.5347], ["Si", 0.3341, 0.5002, 0.5351], ["Si", 0.4991, 0.8335, 0.5351], ["Si", 0.5004, 0.3332, 0.5359], ["Si", 0.6661, 0.6675, 0.5353], ["Si", 0.8333, 0.0008, 0.5341], ["Si", 0.6672, 0.1675, 0.5353], ["Si", 0.8332, 0.5, 0.5354], ["Si", 0.0002, 0.8327, 0.5349], ["Si", 0.0018, 0.3344, 0.5345], ["C", 0.1667, 0.5, 0.5214], ["C", 0.3333, 0.8333, 0.5214], ["C", 0.1667, 1.0, 0.5214], ["C", 0.3333, 0.3333, 0.5214], ["C", 0.5, 0.6667, 0.5214], ["C", 0.5, 0.1667, 0.5214], ["C", 0.6667, 0.5, 0.5214], ["C", 0.8333, 0.8333, 0.5214], ["C", 0.6667, 1.0, 0.5214], ["C", 0.8333, 0.3333, 0.5214], ["C", 0.0, 0.6667, 0.5214], ["C", 0.0, 0.1667, 0.5214], ["Si", 0.1667, 0.5, 0.4807], ["Si", 0.3333, 0.8333, 0.4807], ["Si", 0.1667, 1.0, 0.4807], ["Si", 0.3333, 0.3333, 0.4807], ["Si", 0.5, 0.6667, 0.4807], ["Si", 0.5, 0.1667, 0.4807], ["Si", 0.6667, 0.5, 0.4807], ["Si", 0.8333, 0.8333, 0.4807], ["Si", 0.6667, 1.0, 0.4807], ["Si", 0.8333, 0.3333, 0.4807], ["Si", 0.0, 0.6667, 0.4807], ["Si", 0.0, 0.1667, 0.4807], ["C", 0.1667, 0.6667, 0.4672], ["C", 0.3333, 0.0, 0.4672], ["C", 0.1667, 0.1667, 0.4672], ["C", 0.3333, 0.5, 0.4672], ["C", 0.5, 0.8333, 0.4672], ["C", 0.5, 0.3333, 0.4672], ["C", 0.6667, 0.6667, 0.4672], ["C", 0.8333, 0.0, 0.4672], ["C", 0.6667, 0.1667, 0.4672], ["C", 0.8333, 0.5, 0.4672], ["C", 0.0, 0.8333, 0.4672], ["C", 0.0, 0.3333, 0.4672], ["Si", 0.1667, 0.6667, 0.4266], ["Si", 0.3333, 0.0, 0.4266], ["Si", 0.1667, 0.1667, 0.4266], ["Si", 0.3333, 0.5, 0.4266], ["Si", 0.5, 0.8333, 0.4266], ["Si", 0.5, 0.3333, 0.4266], ["Si", 0.6667, 0.6667, 0.4266], ["Si", 0.8333, 0.0, 0.4266], ["Si", 0.6667, 0.1667, 0.4266], ["Si", 0.8333, 0.5, 0.4266], ["Si", 0.0, 0.8333, 0.4266], ["Si", 0.0, 0.3333, 0.4266], ["C", 1.0, 0.5, 0.4132], ["C", 0.1667, 0.8333, 0.4132], ["C", 0.0, 0.0, 0.4132], ["C", 0.1667, 0.3333, 0.4132], ["C", 0.3333, 0.6667, 0.4132], ["C", 0.3333, 0.1667, 0.4132], ["C", 0.5, 0.5, 0.4132], ["C", 0.6667, 0.8333, 0.4132], ["C", 0.5, 1.0, 0.4132], ["C", 0.6667, 0.3333, 0.4132], ["C", 0.8333, 0.6667, 0.4132], ["C", 0.8333, 0.1667, 0.4132], ["Si", 1.0, 0.5, 0.3725], ["Si", 0.1667, 0.8333, 0.3725], ["Si", 0.0, 0.0, 0.3725], ["Si", 0.1667, 0.3333, 0.3725], ["Si", 0.3333, 0.6667, 0.3725], ["Si", 0.3333, 0.1667, 0.3725], ["Si", 0.5, 0.5, 0.3725], ["Si", 0.6667, 0.8333, 0.3725], ["Si", 0.5, 1.0, 0.3725], ["Si", 0.6667, 0.3333, 0.3725], ["Si", 0.8333, 0.6667, 0.3725], ["Si", 0.8333, 0.1667, 0.3725], ["C", 0.1667, 0.6667, 0.359], ["C", 0.3333, 0.0, 0.359], ["C", 0.1667, 0.1667, 0.359], ["C", 0.3333, 0.5, 0.359], ["C", 0.5, 0.8333, 0.359], ["C", 0.5, 0.3333, 0.359], ["C", 0.6667, 0.6667, 0.359], ["C", 0.8333, 0.0, 0.359], ["C", 0.6667, 0.1667, 0.359], ["C", 0.8333, 0.5, 0.359], ["C", 0.0, 0.8333, 0.359], ["C", 0.0, 0.3333, 0.359], ["H", 0.1667, 0.6667, 0.336], ["H", 0.3333, 0.0, 0.336], ["H", 0.1667, 0.1667, 0.336], ["H", 0.3333, 0.5, 0.336], ["H", 0.5, 0.8333, 0.336], ["H", 0.5, 0.3333, 0.336], ["H", 0.6667, 0.6667, 0.336], ["H", 0.8333, 0.0, 0.336], ["H", 0.6667, 0.1667, 0.336], ["H", 0.8333, 0.5, 0.336], ["H", 0.0, 0.8333, 0.336], ["H", 0.0, 0.3333, 0.336], ["Si", 0.0015, 0.5016, 0.0011], ["Si", 0.1609, 0.8299, 0.0013], ["Si", 0.0012, 0.0019, 0.9994], ["Si", 0.1704, 0.3395, 0.9991], ["Si", 0.335, 0.6717, 0.9984], ["Si", 0.3314, 0.1653, 0.0001], ["Si", 0.5039, 0.5028, 0.0002], ["Si", 0.6707, 0.8378, 0.9989], ["Si", 0.4994, 0.0026, 0.9981], ["Si", 0.6702, 0.3358, 0.0066], ["Si", 0.8336, 0.6678, 0.0008], ["Si", 0.8381, 0.172, 0.9989], ["C", 0.168, 0.6672, 0.0141], ["C", 0.3317, 0.9986, 0.013], ["C", 0.1679, 0.1701, 0.0132], ["C", 0.3372, 0.505, 0.0129], ["C", 0.5022, 0.8376, 0.0124], ["C", 0.4993, 0.3331, 0.0143], ["C", 0.6686, 0.6695, 0.0136], ["C", 0.8357, 0.0041, 0.0132], ["C", 0.6674, 0.1657, 0.0137], ["C", 0.8365, 0.5036, 0.0153], ["C", 0.9981, 0.8346, 0.0145], ["C", 0.0027, 0.3364, 0.0135], ["Si", 0.1674, 0.6666, 0.0542], ["Si", 0.333, 0.9994, 0.0538], ["Si", 0.1666, 0.1672, 0.0537], ["Si", 0.3339, 0.5012, 0.0536], ["Si", 0.5002, 0.8341, 0.0533], ["Si", 0.4994, 0.3332, 0.0548], ["Si", 0.667, 0.6677, 0.054], ["Si", 0.8338, 0.0008, 0.0536], ["Si", 0.6666, 0.1656, 0.0544], ["Si", 0.834, 0.5008, 0.0553], ["Si", 0.9994, 0.8339, 0.0544], ["Si", 0.0007, 0.3336, 0.054], ["C", 0.1667, 0.5, 0.0675], ["C", 0.3333, 0.8333, 0.0675], ["C", 0.1667, 1.0, 0.0675], ["C", 0.3333, 0.3333, 0.0675], ["C", 0.5, 0.6667, 0.0675], ["C", 0.5, 0.1667, 0.0675], ["C", 0.6667, 0.5, 0.0675], ["C", 0.8333, 0.8333, 0.0675], ["C", 0.6667, 1.0, 0.0675], ["C", 0.8333, 0.3333, 0.0675], ["C", 0.0, 0.6667, 0.0675], ["C", 0.0, 0.1667, 0.0675], ["Si", 0.1667, 0.5, 0.1082], ["Si", 0.3333, 0.8333, 0.1082], ["Si", 0.1667, 1.0, 0.1082], ["Si", 0.3333, 0.3333, 0.1082], ["Si", 0.5, 0.6667, 0.1082], ["Si", 0.5, 0.1667, 0.1082], ["Si", 0.6667, 0.5, 0.1082], ["Si", 0.8333, 0.8333, 0.1082], ["Si", 0.6667, 1.0, 0.1082], ["Si", 0.8333, 0.3333, 0.1082], ["Si", 0.0, 0.6667, 0.1082], ["Si", 0.0, 0.1667, 0.1082], ["C", 0.1667, 0.6667, 0.1218], ["C", 0.3333, 0.0, 0.1218], ["C", 0.1667, 0.1667, 0.1218], ["C", 0.3333, 0.5, 0.1218], ["C", 0.5, 0.8333, 0.1218], ["C", 0.5, 0.3333, 0.1218], ["C", 0.6667, 0.6667, 0.1218], ["C", 0.8333, 0.0, 0.1218], ["C", 0.6667, 0.1667, 0.1218], ["C", 0.8333, 0.5, 0.1218], ["C", 0.0, 0.8333, 0.1218], ["C", 0.0, 0.3333, 0.1218], ["Si", 0.1667, 0.6667, 0.1624], ["Si", 0.3333, 0.0, 0.1624], ["Si", 0.1667, 0.1667, 0.1624], ["Si", 0.3333, 0.5, 0.1624], ["Si", 0.5, 0.8333, 0.1624], ["Si", 0.5, 0.3333, 0.1624], ["Si", 0.6667, 0.6667, 0.1624], ["Si", 0.8333, 0.0, 0.1624], ["Si", 0.6667, 0.1667, 0.1624], ["Si", 0.8333, 0.5, 0.1624], ["Si", 0.0, 0.8333, 0.1624], ["Si", 0.0, 0.3333, 0.1624], ["C", 1.0, 0.5, 0.1758], ["C", 0.1667, 0.8333, 0.1758], ["C", 0.0, 0.0, 0.1758], ["C", 0.1667, 0.3333, 0.1758], ["C", 0.3333, 0.6667, 0.1758], ["C", 0.3333, 0.1667, 0.1758], ["C", 0.5, 0.5, 0.1758], ["C", 0.6667, 0.8333, 0.1758], ["C", 0.5, 1.0, 0.1758], ["C", 0.6667, 0.3333, 0.1758], ["C", 0.8333, 0.6667, 0.1758], ["C", 0.8333, 0.1667, 0.1758], ["Si", 1.0, 0.5, 0.2165], ["Si", 0.1667, 0.8333, 0.2165], ["Si", 0.0, 0.0, 0.2165], ["Si", 0.1667, 0.3333, 0.2165], ["Si", 0.3333, 0.6667, 0.2165], ["Si", 0.3333, 0.1667, 0.2165], ["Si", 0.5, 0.5, 0.2165], ["Si", 0.6667, 0.8333, 0.2165], ["Si", 0.5, 1.0, 0.2165], ["Si", 0.6667, 0.3333, 0.2165], ["Si", 0.8333, 0.6667, 0.2165], ["Si", 0.8333, 0.1667, 0.2165], ["C", 0.1667, 0.6667, 0.23], ["C", 0.3333, 0.0, 0.23], ["C", 0.1667, 0.1667, 0.23], ["C", 0.3333, 0.5, 0.23], ["C", 0.5, 0.8333, 0.23], ["C", 0.5, 0.3333, 0.23], ["C", 0.6667, 0.6667, 0.23], ["C", 0.8333, 0.0, 0.23], ["C", 0.6667, 0.1667, 0.23], ["C", 0.8333, 0.5, 0.23], ["C", 0.0, 0.8333, 0.23], ["C", 0.0, 0.3333, 0.23], ["H", 0.1667, 0.6667, 0.253], ["H", 0.3333, 0.0, 0.253], ["H", 0.1667, 0.1667, 0.253], ["H", 0.3333, 0.5, 0.253], ["H", 0.5, 0.8333, 0.253], ["H", 0.5, 0.3333, 0.253], ["H", 0.6667, 0.6667, 0.253], ["H", 0.8333, 0.0, 0.253], ["H", 0.6667, 0.1667, 0.253], ["H", 0.8333, 0.5, 0.253], ["H", 0.0, 0.8333, 0.253], ["H", 0.0, 0.3333, 0.253], ["O", 0.6527, 0.7478, 0.8056], ["La", 0.788, 0.9757, 0.7886], ["La", 0.4122, 0.5671, 0.9289], ["La", 0.5763, 0.3092, 0.9444], ["La", 0.3454, 0.8252, 0.6548], ["Be", 0.3855, 0.8249, 0.8718], ["O", 0.5905, 0.5323, 0.6909], ["Be", 0.0612, 0.9169, 0.8048], ["O", 0.1318, 0.8032, 0.9668], ["O", 0.1528, 0.6345, 0.6767], ["O", 0.7633, 0.107, 0.7459], ["La", 0.1697, 0.9881, 0.7403], ["La", 0.9985, 0.0874, 0.8618], ["O", 0.8374, 0.1867, 0.9646], ["O", 0.3969, 0.762, 0.841], ["O", 0.874, 0.1982, 0.6225], ["O", 0.7227, 0.2605, 0.9162], ["O", 0.6526, 0.4825, 0.7506], ["O", 0.8853, 0.5186, 0.7084], ["O", 0.1743, 0.3507, 0.9644], ["La", 0.1515, 0.61, 0.7251], ["O", 0.3408, 0.1686, 0.9653], ["O", 0.8781, 0.8282, 0.8726], ["O", 0.5091, 0.5049, 0.6264], ["O", 0.0065, 0.999, 0.9648], ["O", 0.5201, 0.9327, 0.7843], ["O", 0.5711, 0.8593, 0.6812], ["O", 0.9939, 0.4737, 0.8709], ["O", 0.5511, 0.9367, 0.8837], ["O", 0.1898, 0.3153, 0.623], ["Be", 0.4163, 0.0822, 0.7014], ["O", 0.3318, 0.652, 0.6254], ["O", 0.0062, 0.7569, 0.8117], ["Be", 0.2338, 0.0075, 0.8769], ["O", 0.8434, 0.6553, 0.9659], ["O", 0.0083, 0.499, 0.6241], ["Be", 0.6377, 0.0493, 0.8609], ["O", 0.7639, 0.0469, 0.8444], ["O", 0.6834, 0.3377, 0.6276], ["O", 0.2147, 0.2217, 0.7515], ["O", 0.6801, 0.8418, 0.9643], ["O", 0.1596, 0.9782, 0.9068], ["O", 0.9208, 0.9379, 0.7478], ["La", 0.0017, 0.1944, 0.7268], ["La", 0.4086, 0.0148, 0.8179], ["La", 0.6861, 0.0136, 0.9293], ["O", 0.1783, 0.3802, 0.9029], ["O", 0.9957, 0.0103, 0.813], ["La", 0.6495, 0.5148, 0.7996], ["O", 0.9984, 0.6599, 0.9198], ["O", 0.438, 0.3432, 0.9131], ["O", 0.3168, 0.6962, 0.8971], ["O", 0.8325, 0.4074, 0.7898], ["O", 0.4122, 0.4741, 0.7832], ["O", 0.5822, 0.1566, 0.698], ["La", 0.245, 0.2464, 0.8019], ["O", 0.9972, 0.3943, 0.7504], ["O", 0.958, 0.1523, 0.6789], ["La", 0.8394, 0.3236, 0.8354], ["O", 0.5978, 0.1607, 0.8507], ["La", 0.8697, 0.8233, 0.9264], ["La", 0.5071, 0.3315, 0.865], ["O", 0.6699, 0.877, 0.623], ["La", 0.9357, 0.6086, 0.6573], ["La", 0.4057, 0.4493, 0.7304], ["La", 0.9792, 0.687, 0.8623], ["Be", 0.0579, 0.7021, 0.7857], ["La", 0.6318, 0.764, 0.8599], ["O", 0.4583, 0.515, 0.8539], ["O", 0.5163, 0.4936, 0.9658], ["La", 0.745, 0.3262, 0.738], ["O", 0.9728, 0.9864, 0.6217], ["O", 0.9164, 0.071, 0.9106], ["La", 0.1129, 0.4011, 0.6558], ["O", 0.502, 0.0185, 0.963], ["O", 0.3336, 0.6816, 0.9635], ["La", 0.1752, 0.1848, 0.9307], ["O", 0.7511, 0.4943, 0.847], ["O", 0.5064, 0.0141, 0.6252], ["O", 0.3231, 0.1548, 0.6264], ["O", 0.1531, 0.8296, 0.6272], ["La", 0.9727, 0.3951, 0.9215], ["O", 0.324, 0.1524, 0.6951], ["La", 0.5029, 0.3216, 0.6567], ["La", 0.1049, 0.0355, 0.658], ["La", 0.5445, 0.9195, 0.7282], ["La", 0.6578, 0.7146, 0.6548], ["La", 0.8244, 0.6936, 0.7254], ["O", 0.2155, 0.0029, 0.7903], ["La", 0.395, 0.6783, 0.7927], ["O", 0.2814, 0.898, 0.8682], ["O", 0.334, 0.9246, 0.715], ["O", 0.0751, 0.3031, 0.8317], ["La", 0.7167, 0.0905, 0.6559], ["O", 0.9887, 0.5125, 0.9664], ["O", 0.3981, 0.673, 0.7415], ["Be", 0.9861, 0.6526, 0.9539], ["O", 0.1966, 0.4169, 0.7064], ["O", 0.8195, 0.6727, 0.6244], ["O", 0.4736, 0.2714, 0.813], ["O", 0.2508, 0.1313, 0.8574], ["Be", 0.9893, 0.4623, 0.7786], ["O", 0.1242, 0.6006, 0.7906], ["O", 0.9416, 0.8138, 0.6836], ["La", 0.2291, 0.5066, 0.8597], ["O", 0.6342, 0.7362, 0.9095], ["O", 0.041, 0.7356, 0.7538], ["La", 0.2697, 0.8443, 0.9264]]}, "structure_after_r2scan": {"lattice_angstrom": [[9.228, 5.328, 0.0], [-9.228, 5.328, 0.0], [0.0, 0.0, 46.529]], "sites_fractional": [["Si", 0.0018, 0.5017, 0.5886], ["Si", 0.1617, 0.8325, 0.5901], ["Si", 0.9964, 0.9985, 0.5871], ["Si", 0.1702, 0.3301, 0.5885], ["Si", 0.337, 0.6663, 0.5899], ["Si", 0.331, 0.1633, 0.5902], ["Si", 0.4972, 0.494, 0.5887], ["Si", 0.6703, 0.8451, 0.588], ["Si", 0.5008, 0.0023, 0.5892], ["Si", 0.6715, 0.3337, 0.5902], ["Si", 0.8266, 0.6683, 0.5896], ["Si", 0.8419, 0.174, 0.5878], ["C", 0.1696, 0.669, 0.5766], ["C", 0.3313, 0.9984, 0.5765], ["C", 0.1673, 0.164, 0.575], ["C", 0.3341, 0.4994, 0.5756], ["C", 0.4992, 0.8352, 0.5755], ["C", 0.501, 0.3297, 0.5763], ["C", 0.6621, 0.6688, 0.5762], ["C", 0.8354, 0.0051, 0.5739], ["C", 0.6693, 0.1678, 0.5758], ["C", 0.8337, 0.5026, 0.5762], ["C", 0.9967, 0.8308, 0.5754], ["C", 0.0064, 0.3383, 0.5748], ["Si", 0.1676, 0.6674, 0.5354], ["Si", 0.3326, 0.9995, 0.5354], ["Si", 0.1671, 0.1662, 0.5348], ["Si", 0.3334, 0.5001, 0.535], ["Si", 0.4995, 0.8335, 0.535], ["Si", 0.5, 0.3321, 0.5354], ["Si", 0.6655, 0.667, 0.5352], ["Si", 0.8334, 0.001, 0.5342], ["Si", 0.6669, 0.1668, 0.5351], ["Si", 0.8332, 0.5005, 0.5353], ["Si", 0.9994, 0.8323, 0.535], ["Si", 0.0014, 0.3343, 0.5346], ["C", 0.1667, 0.5, 0.5214], ["C", 0.3333, 0.8333, 0.5214], ["C", 0.1667, 1.0, 0.5214], ["C", 0.3333, 0.3333, 0.5214], ["C", 0.5, 0.6667, 0.5214], ["C", 0.5, 0.1667, 0.5214], ["C", 0.6667, 0.5, 0.5214], ["C", 0.8333, 0.8333, 0.5214], ["C", 0.6667, 1.0, 0.5214], ["C", 0.8333, 0.3333, 0.5214], ["C", 0.0, 0.6667, 0.5214], ["C", 0.0, 0.1667, 0.5214], ["Si", 0.1667, 0.5, 0.4807], ["Si", 0.3333, 0.8333, 0.4807], ["Si", 0.1667, 1.0, 0.4807], ["Si", 0.3333, 0.3333, 0.4807], ["Si", 0.5, 0.6667, 0.4807], ["Si", 0.5, 0.1667, 0.4807], ["Si", 0.6667, 0.5, 0.4807], ["Si", 0.8333, 0.8333, 0.4807], ["Si", 0.6667, 1.0, 0.4807], ["Si", 0.8333, 0.3333, 0.4807], ["Si", 0.0, 0.6667, 0.4807], ["Si", 0.0, 0.1667, 0.4807], ["C", 0.1667, 0.6667, 0.4672], ["C", 0.3333, 0.0, 0.4672], ["C", 0.1667, 0.1667, 0.4672], ["C", 0.3333, 0.5, 0.4672], ["C", 0.5, 0.8333, 0.4672], ["C", 0.5, 0.3333, 0.4672], ["C", 0.6667, 0.6667, 0.4672], ["C", 0.8333, 0.0, 0.4672], ["C", 0.6667, 0.1667, 0.4672], ["C", 0.8333, 0.5, 0.4672], ["C", 0.0, 0.8333, 0.4672], ["C", 0.0, 0.3333, 0.4672], ["Si", 0.1667, 0.6667, 0.4266], ["Si", 0.3333, 0.0, 0.4266], ["Si", 0.1667, 0.1667, 0.4266], ["Si", 0.3333, 0.5, 0.4266], ["Si", 0.5, 0.8333, 0.4266], ["Si", 0.5, 0.3333, 0.4266], ["Si", 0.6667, 0.6667, 0.4266], ["Si", 0.8333, 0.0, 0.4266], ["Si", 0.6667, 0.1667, 0.4266], ["Si", 0.8333, 0.5, 0.4266], ["Si", 0.0, 0.8333, 0.4266], ["Si", 0.0, 0.3333, 0.4266], ["C", 1.0, 0.5, 0.4132], ["C", 0.1667, 0.8333, 0.4132], ["C", 0.0, 0.0, 0.4132], ["C", 0.1667, 0.3333, 0.4132], ["C", 0.3333, 0.6667, 0.4132], ["C", 0.3333, 0.1667, 0.4132], ["C", 0.5, 0.5, 0.4132], ["C", 0.6667, 0.8333, 0.4132], ["C", 0.5, 1.0, 0.4132], ["C", 0.6667, 0.3333, 0.4132], ["C", 0.8333, 0.6667, 0.4132], ["C", 0.8333, 0.1667, 0.4132], ["Si", 1.0, 0.5, 0.3725], ["Si", 0.1667, 0.8333, 0.3725], ["Si", 0.0, 0.0, 0.3725], ["Si", 0.1667, 0.3333, 0.3725], ["Si", 0.3333, 0.6667, 0.3725], ["Si", 0.3333, 0.1667, 0.3725], ["Si", 0.5, 0.5, 0.3725], ["Si", 0.6667, 0.8333, 0.3725], ["Si", 0.5, 1.0, 0.3725], ["Si", 0.6667, 0.3333, 0.3725], ["Si", 0.8333, 0.6667, 0.3725], ["Si", 0.8333, 0.1667, 0.3725], ["C", 0.1667, 0.6667, 0.359], ["C", 0.3333, 0.0, 0.359], ["C", 0.1667, 0.1667, 0.359], ["C", 0.3333, 0.5, 0.359], ["C", 0.5, 0.8333, 0.359], ["C", 0.5, 0.3333, 0.359], ["C", 0.6667, 0.6667, 0.359], ["C", 0.8333, 0.0, 0.359], ["C", 0.6667, 0.1667, 0.359], ["C", 0.8333, 0.5, 0.359], ["C", 0.0, 0.8333, 0.359], ["C", 0.0, 0.3333, 0.359], ["H", 0.1667, 0.6667, 0.336], ["H", 0.3333, 0.0, 0.336], ["H", 0.1667, 0.1667, 0.336], ["H", 0.3333, 0.5, 0.336], ["H", 0.5, 0.8333, 0.336], ["H", 0.5, 0.3333, 0.336], ["H", 0.6667, 0.6667, 0.336], ["H", 0.8333, 0.0, 0.336], ["H", 0.6667, 0.1667, 0.336], ["H", 0.8333, 0.5, 0.336], ["H", 0.0, 0.8333, 0.336], ["H", 0.0, 0.3333, 0.336], ["Si", 0.0003, 0.498, 0.0009], ["Si", 0.158, 0.826, 0.0006], ["Si", 0.9976, 0.9971, 0.9991], ["Si", 0.1685, 0.3361, 0.9984], ["Si", 0.3327, 0.6693, 0.998], ["Si", 0.3275, 0.1601, 0.0], ["Si", 0.5026, 0.5012, 1.0], ["Si", 0.6679, 0.8347, 0.9979], ["Si", 0.4951, 0.9984, 0.9977], ["Si", 0.6678, 0.3323, 0.0104], ["Si", 0.8311, 0.6651, 0.0005], ["Si", 0.8375, 0.1694, 0.9984], ["C", 0.166, 0.6644, 0.0139], ["C", 0.3289, 0.9948, 0.0128], ["C", 0.1652, 0.1667, 0.0128], ["C", 0.3353, 0.5022, 0.0124], ["C", 0.5004, 0.8351, 0.0119], ["C", 0.4979, 0.3302, 0.0138], ["C", 0.6668, 0.6677, 0.0132], ["C", 0.8329, 0.0011, 0.0126], ["C", 0.6655, 0.1633, 0.0129], ["C", 0.8341, 0.5002, 0.0149], ["C", 0.9962, 0.8313, 0.0142], ["C", 0.0012, 0.3333, 0.0132], ["Si", 0.1674, 0.6661, 0.054], ["Si", 0.3318, 0.9979, 0.0536], ["Si", 0.1657, 0.1662, 0.0535], ["Si", 0.3336, 0.5012, 0.0533], ["Si", 0.4997, 0.8334, 0.053], ["Si", 0.4985, 0.3328, 0.0552], ["Si", 0.6668, 0.6681, 0.0537], ["Si", 0.8336, 0.0003, 0.0533], ["Si", 0.6663, 0.1645, 0.0548], ["Si", 0.8345, 0.5012, 0.0556], ["Si", 0.999, 0.8335, 0.0542], ["Si", 0.0011, 0.3331, 0.0537], ["C", 0.1667, 0.5, 0.0675], ["C", 0.3333, 0.8333, 0.0675], ["C", 0.1667, 1.0, 0.0675], ["C", 0.3333, 0.3333, 0.0675], ["C", 0.5, 0.6667, 0.0675], ["C", 0.5, 0.1667, 0.0675], ["C", 0.6667, 0.5, 0.0675], ["C", 0.8333, 0.8333, 0.0675], ["C", 0.6667, 1.0, 0.0675], ["C", 0.8333, 0.3333, 0.0675], ["C", 0.0, 0.6667, 0.0675], ["C", 0.0, 0.1667, 0.0675], ["Si", 0.1667, 0.5, 0.1082], ["Si", 0.3333, 0.8333, 0.1082], ["Si", 0.1667, 1.0, 0.1082], ["Si", 0.3333, 0.3333, 0.1082], ["Si", 0.5, 0.6667, 0.1082], ["Si", 0.5, 0.1667, 0.1082], ["Si", 0.6667, 0.5, 0.1082], ["Si", 0.8333, 0.8333, 0.1082], ["Si", 0.6667, 1.0, 0.1082], ["Si", 0.8333, 0.3333, 0.1082], ["Si", 0.0, 0.6667, 0.1082], ["Si", 0.0, 0.1667, 0.1082], ["C", 0.1667, 0.6667, 0.1218], ["C", 0.3333, 0.0, 0.1218], ["C", 0.1667, 0.1667, 0.1218], ["C", 0.3333, 0.5, 0.1218], ["C", 0.5, 0.8333, 0.1218], ["C", 0.5, 0.3333, 0.1218], ["C", 0.6667, 0.6667, 0.1218], ["C", 0.8333, 0.0, 0.1218], ["C", 0.6667, 0.1667, 0.1218], ["C", 0.8333, 0.5, 0.1218], ["C", 0.0, 0.8333, 0.1218], ["C", 0.0, 0.3333, 0.1218], ["Si", 0.1667, 0.6667, 0.1624], ["Si", 0.3333, 0.0, 0.1624], ["Si", 0.1667, 0.1667, 0.1624], ["Si", 0.3333, 0.5, 0.1624], ["Si", 0.5, 0.8333, 0.1624], ["Si", 0.5, 0.3333, 0.1624], ["Si", 0.6667, 0.6667, 0.1624], ["Si", 0.8333, 0.0, 0.1624], ["Si", 0.6667, 0.1667, 0.1624], ["Si", 0.8333, 0.5, 0.1624], ["Si", 0.0, 0.8333, 0.1624], ["Si", 0.0, 0.3333, 0.1624], ["C", 1.0, 0.5, 0.1758], ["C", 0.1667, 0.8333, 0.1758], ["C", 0.0, 0.0, 0.1758], ["C", 0.1667, 0.3333, 0.1758], ["C", 0.3333, 0.6667, 0.1758], ["C", 0.3333, 0.1667, 0.1758], ["C", 0.5, 0.5, 0.1758], ["C", 0.6667, 0.8333, 0.1758], ["C", 0.5, 1.0, 0.1758], ["C", 0.6667, 0.3333, 0.1758], ["C", 0.8333, 0.6667, 0.1758], ["C", 0.8333, 0.1667, 0.1758], ["Si", 1.0, 0.5, 0.2165], ["Si", 0.1667, 0.8333, 0.2165], ["Si", 0.0, 0.0, 0.2165], ["Si", 0.1667, 0.3333, 0.2165], ["Si", 0.3333, 0.6667, 0.2165], ["Si", 0.3333, 0.1667, 0.2165], ["Si", 0.5, 0.5, 0.2165], ["Si", 0.6667, 0.8333, 0.2165], ["Si", 0.5, 1.0, 0.2165], ["Si", 0.6667, 0.3333, 0.2165], ["Si", 0.8333, 0.6667, 0.2165], ["Si", 0.8333, 0.1667, 0.2165], ["C", 0.1667, 0.6667, 0.23], ["C", 0.3333, 0.0, 0.23], ["C", 0.1667, 0.1667, 0.23], ["C", 0.3333, 0.5, 0.23], ["C", 0.5, 0.8333, 0.23], ["C", 0.5, 0.3333, 0.23], ["C", 0.6667, 0.6667, 0.23], ["C", 0.8333, 0.0, 0.23], ["C", 0.6667, 0.1667, 0.23], ["C", 0.8333, 0.5, 0.23], ["C", 0.0, 0.8333, 0.23], ["C", 0.0, 0.3333, 0.23], ["H", 0.1667, 0.6667, 0.253], ["H", 0.3333, 0.0, 0.253], ["H", 0.1667, 0.1667, 0.253], ["H", 0.3333, 0.5, 0.253], ["H", 0.5, 0.8333, 0.253], ["H", 0.5, 0.3333, 0.253], ["H", 0.6667, 0.6667, 0.253], ["H", 0.8333, 0.0, 0.253], ["H", 0.6667, 0.1667, 0.253], ["H", 0.8333, 0.5, 0.253], ["H", 0.0, 0.8333, 0.253], ["H", 0.0, 0.3333, 0.253], ["O", 0.6369, 0.7144, 0.804], ["La", 0.7714, 0.9444, 0.7883], ["La", 0.3953, 0.5477, 0.9302], ["La", 0.5721, 0.3064, 0.9451], ["La", 0.3287, 0.8315, 0.6561], ["Be", 0.3713, 0.7936, 0.8719], ["O", 0.5871, 0.5324, 0.6892], ["Be", 0.0526, 0.8873, 0.8041], ["O", 0.1269, 0.7972, 0.9661], ["O", 0.1488, 0.6244, 0.6762], ["O", 0.7428, 0.0834, 0.745], ["La", 0.1436, 0.9522, 0.7372], ["La", 0.9853, 0.0572, 0.8611], ["O", 0.8359, 0.1828, 0.9638], ["O", 0.3802, 0.7281, 0.8412], ["O", 0.8657, 0.1961, 0.6224], ["O", 0.7149, 0.2524, 0.9158], ["O", 0.6397, 0.4593, 0.7486], ["O", 0.8662, 0.4938, 0.7038], ["O", 0.1722, 0.3455, 0.9635], ["La", 0.1381, 0.585, 0.7243], ["O", 0.337, 0.1634, 0.9652], ["O", 0.8633, 0.8024, 0.8714], ["O", 0.4907, 0.4763, 0.6241], ["O", 0.998, 0.9883, 0.9644], ["O", 0.4985, 0.8963, 0.7835], ["O", 0.543, 0.8443, 0.68], ["O", 0.9837, 0.4477, 0.8703], ["O", 0.5387, 0.9068, 0.8837], ["O", 0.1816, 0.3184, 0.6235], ["Be", 0.414, 0.0817, 0.7016], ["O", 0.3503, 0.6665, 0.6257], ["O", 0.0085, 0.7308, 0.8124], ["Be", 0.2223, 0.9816, 0.8755], ["O", 0.8383, 0.646, 0.9656], ["O", 0.0042, 0.5036, 0.6239], ["Be", 0.6241, 0.0166, 0.8602], ["O", 0.7488, 0.0128, 0.8432], ["O", 0.681, 0.3336, 0.6257], ["O", 0.1883, 0.1865, 0.7498], ["O", 0.6739, 0.8356, 0.963], ["O", 0.1488, 0.9638, 0.9048], ["O", 0.8809, 0.9016, 0.7458], ["La", 0.9809, 0.1665, 0.7265], ["La", 0.3878, 0.9804, 0.8176], ["La", 0.6769, 0.0098, 0.9293], ["O", 0.1647, 0.3507, 0.9024], ["O", 0.9821, 0.9778, 0.8115], ["La", 0.6299, 0.4808, 0.7986], ["O", 0.9926, 0.6463, 0.9193], ["O", 0.4309, 0.3148, 0.9124], ["O", 0.3017, 0.6679, 0.8974], ["O", 0.8217, 0.3769, 0.7892], ["O", 0.3938, 0.4385, 0.7804], ["O", 0.5767, 0.1508, 0.6948], ["La", 0.2313, 0.2123, 0.8009], ["O", 0.9788, 0.3689, 0.7477], ["O", 0.9413, 0.1367, 0.6784], ["La", 0.8268, 0.2949, 0.8349], ["O", 0.5846, 0.1287, 0.8497], ["La", 0.8514, 0.804, 0.9261], ["La", 0.4964, 0.3001, 0.8642], ["O", 0.6791, 0.8751, 0.6229], ["La", 0.9374, 0.6246, 0.6566], ["La", 0.3852, 0.4153, 0.7288], ["La", 0.9641, 0.6582, 0.8628], ["Be", 0.0457, 0.6721, 0.7849], ["La", 0.6145, 0.7288, 0.8591], ["O", 0.4417, 0.4762, 0.8481], ["O", 0.5149, 0.488, 0.9656], ["La", 0.7331, 0.307, 0.7358], ["O", 0.9806, 0.9885, 0.6216], ["O", 0.8973, 0.046, 0.9094], ["La", 0.0832, 0.3848, 0.6556], ["O", 0.4983, 0.0149, 0.9624], ["O", 0.3298, 0.678, 0.9629], ["La", 0.1647, 0.1638, 0.9313], ["O", 0.7366, 0.4655, 0.8462], ["O", 0.5023, 0.0057, 0.6248], ["O", 0.3254, 0.1557, 0.626], ["O", 0.1484, 0.8284, 0.6261], ["La", 0.9682, 0.3818, 0.9224], ["O", 0.3274, 0.1576, 0.6946], ["La", 0.5139, 0.3122, 0.6569], ["La", 0.1093, 0.048, 0.6581], ["La", 0.5261, 0.8942, 0.7288], ["La", 0.5792, 0.6782, 0.651], ["La", 0.8021, 0.6697, 0.7225], ["O", 0.2027, 0.9726, 0.788], ["La", 0.38, 0.6434, 0.7921], ["O", 0.2692, 0.8693, 0.8687], ["O", 0.3318, 0.9229, 0.7138], ["O", 0.0616, 0.2742, 0.8303], ["La", 0.7092, 0.0707, 0.6556], ["O", 0.9851, 0.506, 0.9662], ["O", 0.3849, 0.6459, 0.7405], ["Be", 0.9815, 0.6446, 0.9537], ["O", 0.1819, 0.3926, 0.7045], ["O", 0.805, 0.6682, 0.6248], ["O", 0.4625, 0.2378, 0.8107], ["O", 0.24, 0.0972, 0.8536], ["Be", 0.9757, 0.4317, 0.7772], ["O", 0.1141, 0.5711, 0.7873], ["O", 0.0006, 0.8331, 0.69], ["La", 0.2162, 0.4736, 0.8595], ["O", 0.6162, 0.6834, 0.9077], ["O", 0.0182, 0.7039, 0.7533], ["La", 0.2601, 0.8273, 0.9255]]}, "definitions": "The barrier for holes is the channel's valence edge less the insulator's, and that for electrons is the insulator's conduction edge less the channel's. By our own rule, the glass's valence edge passes over one filled level for every 20 anions, which in oxides usually puts it 0.2 to 0.7 eV under the highest, and with nitrogen can put it further. Its conduction edge passes over up to as many empty levels that are spread over fewer than ten atoms.", "run_times": ["r²SCAN and HSE06 on the channel's crystal (8 atoms): 8 s on 16 vCPUs (Intel Xeon).", "melt, quench and vibrations of the glass with PET-MAD, 6 runs (96 atoms): 1,559 to 2,398 s each on 4 vCPUs (AMD EPYC).", "r²SCAN relaxation of the glass in the DFT code, 6 runs (96 atoms): 263 to 1,312 s each on 16 vCPUs (Intel Xeon).", "levels of the glass in the DFT code, once with HSE06 and twice with dielectric-dependent PBE0, 6 runs (96 atoms): 370 to 572 s each on 16 vCPUs (Intel Xeon).", "melt and quench of the insulator on the channel with PET-MAD, 10 runs (276 atoms): 1,299 to 2,376 s each on 16 vCPUs (AMD EPYC).", "r²SCAN relaxation of the stack in the DFT code, 10 runs (372 atoms): 237 to 580 s each on 16 vCPUs (Intel Xeon)."]}